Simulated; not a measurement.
{"formula": "Mg4CdIn3", "space_group": "P4/mmm", "property": "orbital make-up of the electronic states", "method": {"name": "r²SCAN, with Löwdin's projections of the states", "program": "our DFT code", "known_error": "In our tests on 61 crystals, our DFT code and VASP agreed within 0.05 eV on a centre and 1 point on a share nine times in ten, but another choice of orbitals often changes a share by 10 to 60% of itself, and typically moves a centre by 0.1 eV, or by 0.3 for an early metal's d and 0.7 for a metal's p."}, "notes": ["Our DFT code projects the states on free atoms' orbitals, made orthogonal by Löwdin's method, and our own script averages over energy, so counts and shares are approximate.", "A shell's centre is the mean energy of the middle 80% of its filled states, over all its element's atoms, and its marks are the means around their 10% and 90% points. Its count includes its share of the bonds, so a formally empty shell has one too.", "In our tests against measurement (in arXiv:1505.05245 and arXiv:2007.11150), r²SCAN put the d states of Zn and Cd 1.6 to 3.2 eV too high.", "Energies are from the Fermi level, and states are counted down to −17 eV. A shell may have gaps between its marks, so its centre is a mean and needn't be a level. Weight in a distant band can pull a mark far out, and the centre too.", "Densities of states are of both spins, and are converged to about 5%, except beside narrow peaks and in dips. Those at the Fermi level are averaged over about 0.1 eV, so beside a steep edge they take in its tail.", "These states are calculated without spin–orbit coupling, which would split In 5p."], "caution": "Some of these results are doubtful; see the notes after them.", "values": {"filled_shells": {"Cd 4d": {"electrons_per_atom": 10.0, "centre_eV": -9.26, "lower_mark_eV": -9.5, "upper_mark_eV": -9.0}, "In 5s": {"electrons_per_atom": 1.4, "centre_eV": -5.43, "lower_mark_eV": -8.4, "upper_mark_eV": -1.4}, "In 5p": {"electrons_per_atom": 2.8, "centre_eV": -3.01, "lower_mark_eV": -6.8, "upper_mark_eV": -0.6}}, "states_at_the_fermi_level_per_eV_per_atom": 0.4, "mean_states_per_eV_per_atom_in_ranges_from_the_fermi_level": {"−1.5 to 0 eV": 0.36, "−0.3 to 0 eV": 0.38, "0 to 0.3 eV": 0.35, "0 to 1.5 eV": 0.36}, "shares_at_the_fermi_level_percent": {"In 5p": 43, "In 5s": 10, "the rest": 47}, "states_at_the_fermi_level_per_eV_per_atom_of_its_element": {"Cd 4d": 0.007, "In 5s": 0.11, "In 5p": 0.45}}, "structure": {"cell": {"a": 3.212, "c": 17.309}, "sites": [["Mg", "2g", 0, 0, 0.1185], ["Mg", "2g", 0, 0, 0.3733], ["Cd", "1c", 0.5, 0.5, 0], ["In", "1d", 0.5, 0.5, 0.5], ["In", "2h", 0.5, 0.5, 0.2465]], "relaxed_in": "r²SCAN", "starting_structure": "a calculated one from the Alexandria database"}, "ground_state": {"method": "r²SCAN", "program": "our DFT code", "energy_above_hull_meV_per_atom": 5, "magnetic_order": "none"}, "notes_on_the_results": {"notes": ["Within 1.5 eV of the Fermi level the density of states, per eV and atom and averaged over about 0.1 eV, is highest (0.40) at +1.25 eV. Within 1.5 eV of the Fermi level it is lowest (0.34) at −0.90 eV.", "The rest of the states lies in shells that aren't named, such as most elements' outer s, or in no orbital, as between the atoms. At the Fermi level it is so large that the named shells are a poor description. Most metals' empty p shells aren't projected on, so their neighbours' counts and shares take in part of that weight."]}, "run_times": {"this_property": ["Our DFT code, r²SCAN single point with density of states (8 atoms, 363 k-points, 1,600-point k-mesh for the density of states): 17 s on 16 vCPUs (Intel Xeon)."]}}